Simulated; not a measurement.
{"formula": "V3Co3Ga2", "space_group": "R3m", "property": "orbital make-up of the electronic states", "method": {"name": "r²SCAN, with Löwdin's projections of the states", "program": "our DFT code", "known_error": "In our tests on 61 crystals, our DFT code and VASP agreed within 0.05 eV on a centre and 1 point on a share nine times in ten, but another choice of orbitals often changes a share by 10 to 60% of itself, and typically moves a centre by 0.1 eV, or by 0.3 for an early metal's d and 0.7 for a metal's p."}, "notes": ["Our DFT code projects the states on free atoms' orbitals, made orthogonal by Löwdin's method, and our own script averages over energy, so counts and shares are approximate.", "A shell's centre is the mean energy of the middle 80% of its filled states, over all its element's atoms, and its marks are the means around their 10% and 90% points. Its count includes its share of the bonds, so a formally empty shell has one too.", "Energies are from the Fermi level, and states are counted down to −12 eV, or −17 for V 3d, Ga 4s and Ga 4p. A shell may have gaps between its marks, so its centre is a mean and needn't be a level. Weight in a distant band can pull a mark far out, and the centre too.", "Densities of states are of both spins, and are converged to about 5%, except beside narrow peaks and in dips. Those at the Fermi level are averaged over about 0.1 eV, so beside a steep edge they take in its tail.", "The rest of the states lies in shells that aren't named, such as most elements' outer s, or in no orbital, as between the atoms. Most metals' empty p shells aren't projected on, so their neighbours' counts and shares take in part of that weight.", "The remaining notes are on the crystal's structure and ground state.", "r²SCAN puts the magnetic metals Cr, Fe and Co too low in energy beside many of their compounds, so one that has been made can seem unstable, most of all where that element is among its competing phases.", "r²SCAN can give a metal moments that are too large, or that the real one lacks, and can choose the wrong order.", "r²SCAN's large moments on V made several metals' volumes over 5% too large in our tests."], "structure": {"cell": {"a": 4.107, "c": 20.147}, "sites": [["V", "3a", 0, 0, 0], ["V", "3a", 0, 0, 0.1262], ["V", "3a", 0, 0, 0.5035], ["Co", "3a", 0, 0, 0.3772], ["Co", "3a", 0, 0, 0.6245], ["Co", "3a", 0, 0, 0.8711], ["Ga", "3a", 0, 0, 0.2538], ["Ga", "3a", 0, 0, 0.7453]], "relaxed_in": "r²SCAN", "starting_structure": "a calculated one from the Alexandria database"}, "values": {"filled_shells": {"V 3d": {"electrons_per_atom": 3.9, "centre_eV": -2.27, "lower_mark_eV": -4.6, "upper_mark_eV": -0.7}, "Co 3d": {"electrons_per_atom": 7.8, "centre_eV": -2.5, "lower_mark_eV": -4.1, "upper_mark_eV": -1.1}, "Ga 4s": {"electrons_per_atom": 1.2, "centre_eV": -7.98, "lower_mark_eV": -9.5, "upper_mark_eV": -4.2}, "Ga 4p": {"electrons_per_atom": 2.8, "centre_eV": -3.85, "lower_mark_eV": -6.1, "upper_mark_eV": -1.4}}, "states_at_the_fermi_level_per_eV_per_atom": 0.36, "mean_states_per_eV_per_atom_in_ranges_from_the_fermi_level": {"−1.5 to 0 eV": 0.74, "−0.3 to 0 eV": 0.21, "0 to 0.3 eV": 0.82, "0 to 1.5 eV": 1.12}, "shares_at_the_fermi_level_percent": {"V 3d": 62, "Co 3d": 27, "Ga 4p": 5, "Ga 4s": 1, "the rest": 5}, "states_at_the_fermi_level_per_eV_per_atom_of_its_element": {"V 3d": 0.59, "Co 3d": 0.26, "Ga 4s": 0.009, "Ga 4p": 0.069}}, "ground_state": {"method": "r²SCAN", "program": "our DFT code", "energy_above_hull_meV_per_atom": 67, "magnetic_order": "antiferromagnetic"}, "notes_on_the_results": {"notes": ["Within 1.5 eV of the Fermi level the density of states, per eV and atom and averaged over about 0.1 eV, is highest (1.52) at +0.95 eV. Within 1.5 eV of the Fermi level it is lowest (0.19) at −0.15 eV."]}, "run_times": {"this_property": ["Our DFT code, r²SCAN single point with density of states (16 atoms, 10×10×10 k-mesh, 19×19×19 k-mesh for the density of states, spin-polarised): 18 min on 16 vCPUs (Intel Xeon)."]}}